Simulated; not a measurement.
{"formula": "SrCo4Sb12", "space_group": "Im-3", "property": "Bader charges", "method": {"name": "r²SCAN, with Bader's analysis of the density", "program": "our DFT code", "known_error": "In our tests on over 100 crystals, our DFT code's and VASP's mean charges of an element differed by 0.01 e in the median, and by about 0.3 e at most, in perchlorates, where our DFT code's match a calculation with all the electrons."}, "notes": ["A Bader charge is not an oxidation state: in a salt it's usually smaller, and in an alloy it also counts how the atoms share the space.", "Our own script averages the atoms' charges, and gives any maximum of the density on a bond between two like atoms of a non-metal or metalloid to those atoms.", "Electrons between the atoms, as in an electride, count as an atom's unless the density has a maximum there.", "The values leave out spin–orbit coupling.", "The remaining notes are on the crystal's structure and ground state.", "r²SCAN puts the magnetic metals Cr, Fe and Co too low in energy beside many of their compounds, so one that has been made can seem unstable, most of all where that element is among its competing phases.", "r²SCAN can give a metal moments that are too large, or that the real one lacks, and can choose the wrong order."], "values": {"mean_charges_e": {"Sr": 1.38, "Co": -0.2, "Sb": -0.05}, "mean_basin_volumes_Å3": {"Sr": 18.7, "Co": 13.8, "Sb": 26.1}}, "structure": {"cell": {"a": 9.179}, "sites": [["Sr", "2a", 0, 0, 0], ["Co", "8c", 0.25, 0.25, 0.25], ["Sb", "24g", 0, 0.1612, 0.338]], "relaxed_in": "r²SCAN", "starting_structure": "a calculated one from the Alexandria database"}, "ground_state": {"method": "r²SCAN", "program": "our DFT code", "energy_above_hull_meV_per_atom": 44, "magnetic_order": "ferromagnetic"}, "run_times": {"this_property": ["Our DFT code, r²SCAN single point with Bader charges (17 atoms, 256 k-points, spin-polarised): 83 s on 16 vCPUs (Intel Xeon)."]}}